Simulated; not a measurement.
{"formula": "PuRu2", "space_group": "Fd-3m", "property": "Bader charges", "method": {"name": "r²SCAN, with Bader's analysis of the density", "program": "our DFT code", "known_error": "In our tests on over 100 crystals, our DFT code's and VASP's mean charges of an element differed by 0.01 e in the median, and by about 0.3 e at most, in perchlorates, where our DFT code's match a calculation with all the electrons."}, "notes": ["A Bader charge is not an oxidation state: in a salt it's usually smaller, and in an alloy it also counts how the atoms share the space.", "Our own script averages the atoms' charges, and gives any maximum of the density on a bond between two like atoms of a non-metal or metalloid to those atoms.", "Electrons between the atoms, as in an electride, count as an atom's unless the density has a maximum there.", "The values leave out spin–orbit coupling.", "The remaining notes are on the crystal's structure and ground state.", "A real form can lie above another if it is made at high pressure or temperature. DFT can also misrank two forms, as r²SCAN puts rutile above anatase, and hcp Co above bcc.", "A partly filled 5f shell has several states in r²SCAN, and a calculation can end in one that is up to 0.1 eV per atom above the lowest, with another gap and another ranking of the magnetic orders. In our tests, r²SCAN's volumes for metals with moments on plutonium ran from 6% too small to 10% too large.", "The ground state's moments on plutonium are the spins alone, without the orbital moments that spin–orbit coupling brings. The real moments on plutonium, and their order, may be quite different, and in many such metals they vanish.", "DFT can miss strong correlation in the 5f bands of plutonium, so the real states at the Fermi level may be quite different.", "The magnetic orders were compared without spin–orbit coupling, which is strong on Ru, and can change which is lowest.", "r²SCAN can give a metal moments that are too large, or that the real one lacks, and can choose the wrong order."], "caution": "The crystal's structure or ground state is in some doubt; see the notes after the results.", "structure": {"origin_choice": 2, "cell": {"a": 7.531}, "sites": [["Pu", "8a", 0.125, 0.125, 0.125], ["Ru", "16d", 0.5, 0.5, 0.5]], "relaxed_in": "r²SCAN", "starting_structure": "a measured one from the Crystallography Open Database"}, "values": {"mean_charges_e": {"Pu": 1.18, "Ru": -0.59}, "mean_basin_volumes_Å3": {"Pu": 18.9, "Ru": 17.3}}, "ground_state": {"method": "r²SCAN", "program": "our DFT code", "energy_above_hull_meV_per_atom": 15, "magnetic_order": "ferrimagnetic"}, "notes_on_the_results": {"notes": ["The remaining notes are on the crystal's structure and ground state.", "The crystal lies 15 meV per atom above another structure of this formula, one built by analogy with a form of SmRu₂, in space group P6_3/mmc."]}, "run_times": {"this_property": ["Our DFT code, r²SCAN single point with Bader charges (6 atoms, 1,024 k-points, spin-polarised): 39 s on 4 vCPUs (AMD EPYC)."]}}